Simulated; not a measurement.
{"title": "A matched pair for the selective deposition of Mo: Mo(CO)₆, with no inhibitor, on Cu(100) and on SiO₂", "precursor": "Mo(CO)₆ [hexacarbonylmolybdenum]", "co-reactant": "H₂ [hydrogen]", "series": ["Selective deposition: Mo(CO)₆ [hexacarbonylmolybdenum], with no inhibitor, on two surfaces. The first is each member in turn, and the second is amorphous SiO₂ with 4.1 OH per nm²", "Selective deposition: each precursor, with no inhibitor, on two surfaces. The first is bare Cu(100), and the second is amorphous SiO₂ with 4.1 OH per nm²"], "method": "Plane-wave PAW DFT, on periodic slabs. Learned potentials quenched any glass and proposed the poses and paths, and r²SCAN+rVV10 refined the lowest, so it gives the structures, bond lengths and charges. The other functionals' energies are single points on those structures, with hybrids only where the slab has a gap. A lower pose or path may exist, and only a few sorts of first reaction were searched.", "known_errors": "Such calculations failed our test of whether they predict a measured selectivity. A kinetic rule, which we fixed beforehand, turned their energies into a call of growth on one surface, on the other, or with no selectivity. It was right for 22 of 50 published cases (44%), where always saying “no selectivity” is right for 25. Of the 25 selective cases it got 6 and had 3 backwards, and it called 9 of the other 25 selective. Where all the functionals agreed it was right for 19 of 38. On 24 further cases it got 11, as does that same guess. This tests the slabs, the energies and that rule together, and says nothing of any one energy's accuracy. The simpler comparisons of rates that are given here weren't tested themselves, and neither they nor the methods' agreement should be read as a forecast of whether or where a film grows. Each surface is one small, ideal patch, which is taken to stay as it is. A rate is that of the most reactive site that was found, however scarce, so a face with few such sites can seem as reactive as one with many. Steps, grain boundaries, dirt, later reactions, the precursor's decomposition in the gas and the growth of nuclei are left out, so a ratio of first steps' rates isn't a film's selectivity. This method's transition states missed our check against measurements: r²SCAN+rVV10 put 18 of 19, mostly of small molecules on silicon and metals, lower against the gas than experiments do, and was off by 0.38 eV on average (76% of their mean size, or 3.7 decades in a rate at 250 °C), and rev-vdW-DF2 by 0.30 eV (59%). A second check judged r²SCAN+rVV10's mean errors by pass marks that we fixed beforehand. Its measurements are mostly of small molecules, and its desorptions mostly of weakly bound ones, near 200 K. The 55 free-energy barriers to desorption from metals were 22% off, mostly too high, which passes, but is no better than guessing one value for all (rev-vdW-DF2 was 30% off, mostly too low, and misses). Without Au and Ag r²SCAN+rVV10's error is 32%, which would miss. The 31 on bare oxides and graphite were 18% off, which passes (rev-vdW-DF2 was 29% off, and misses). The 20 prefactors of desorption were 1.5 decades off, mostly too high, which only just passes, but is no better than guessing one value for all. The 16 free-energy barriers to a first reaction on metals were 26% off, mostly too low, which misses (rev-vdW-DF2 was 26% off, mostly too low, and misses). The 14 free-energy barriers to a layer's decomposition on metals were 51% off, mostly too high, which misses, and is no better than guessing one value for all (rev-vdW-DF2 was 50% off, and misses). The worst was four times too high, in a perfect layer that left its fragments no free site, and 3 more layers gave no value. The 10 chances that a precursor reacts at a collision were 4.2 decades off, too high in 8, which misses, and is no better than guessing one value for all (rev-vdW-DF2 was 4.0 decades off, too high in 8, and misses). About half of those references are our estimates from the dose that saturates a face, whereas the calculation is for its best site. The 12 chances that H₂ or CH₄ reacts at a collision with a metal were 1.6 decades off, too high in 12, which passes (rev-vdW-DF2 was 1.0 decades off, too high in 10, and passes). The 43 full layers' densities were 27% off, which misses. On metals the outcome was right for 42 of 43 molecules that react on heating, and 18 of 27 that leave whole, which misses. Another 5 of its slowest cases hadn't ended. No rate was checked for a precursor of Mo, Ru or Hf, on a native oxide, or for any precursor on a layer. The SiO₂ slab isn't in its lowest form. The values here count from the slab as it was prepared, unless they say otherwise.", "definitions": "Energies are electronic ones, in eV, with no zero-point term. A binding energy, a top and a reaction energy count from the surface and the molecule apart, and are negative where they lie lower. A reaction's top is its highest saddle, or what stands in for one, and its products may lie higher still. Its barrier is that top above the whole molecule's bound state, as it's given. No barrier was searched between that state and the gas or a path's start, so the desorption barrier is taken as the binding's size. A reaction's values are those of the site where its path was followed, and its product may lie lower at another. A table of the fastest reaction's rates takes each method's own fastest at each temperature. A star marks what is bound to the surface, and ·H a molecule or ligand that has taken up a hydrogen.", "rates": {"about": "Rates are by transition-state theory, from each named method's energies on r²SCAN+rVV10's structures, with a value for each temperature. The spread is the range of the methods' logarithms. rev-vdW-DF2 and optB88-vdW are close kin, so their agreement shows little. Gases are ideal, with their translation, rigid rotation, symmetry number and spin. Calculated vibrations are r²SCAN+rVV10's harmonic ones, of the whole molecule and of the surface's light atoms that it engages. A small imaginary one counts as real, and any under 50 cm⁻¹ is raised to that. Every site is taken to cover 0.2 nm², to match the calculated one, to ignore its neighbours and to trap each molecule that strikes it while it's empty. Desorption follows from that by detailed balance. “At once” marks a constant over kT/h, about 10¹³ s⁻¹, where this theory fails and no spread is given. A reaction's rate is how fast an unreacted site is converted for good, if that were its only reaction. A product can fall back until its by-product leaves, or until a further step uses it up, which is assumed to take a second. Only the time that a site spends unreacted is counted, so a rate can exceed that step's. An H atom that splits off an arriving molecule on a metal is assumed not to return. The rate includes the wait for a molecule, so it can't exceed the collisions, and methods that all reach that limit may still differ on the barrier. Tunnelling, other conformers and a weakly bound molecule's free gliding are left out, so the spread isn't the whole error. These are single steps on an ideal face, and not rates of growth.", "celsius": [150, 250, 350], "pressures_Pa": {"precursor": 10, "co-reactant": 100}}, "surfaces": {"Cu(100)": {"is": "bare Cu(100)", "work_function_eV": {"r²SCAN+rVV10": 4.66}}, "SiO₂": {"is": "amorphous SiO₂ with 4.1 OH per nm²", "note": "This is one patch of 1.5 nm² of one glass, whose sites differ from each other and from other patches'. It has strained small rings, and hollows about 5 Å deep.", "slab's_band_edges_from_the_vacuum_eV": {"r²SCAN+rVV10": {"highest_filled": -8.15, "lowest_empty": -1.93}, "HSE06-D3(BJ)": {"highest_filled": -9.09, "lowest_empty": -1.75}}}}, "precursor_on_the_clean_surfaces": {"SiO₂": {"cell": "1.45 nm², 101 atoms before the gas, 1×1 k-points and 540 eV", "whole_molecule": {"held_by": "2 hydrogen bonds between its O and the face's H", "shortest_distances_Å": {"its O to the face's H": 1.9}, "bader_charge_of_the_bound_molecule_e": 0.0, "binding_energy_eV": {"r²SCAN+rVV10": -0.76, "rev-vdW-DF2": -0.64, "optB88-vdW": -0.95, "HSE06-D3(BJ)": -0.89, "ωB97M-V": -0.78, "spread": "0.31 eV (41%)"}, "vibrations": "calculated", "desorption": {"log10_prefactor_per_second_at_250_C": 17.6, "log10_rate_constant_per_second": {"r²SCAN+rVV10": [9.9, 11.4, 12.3], "rev-vdW-DF2": [11.3, 12.5, "at once"], "optB88-vdW": [7.5, 9.5, 10.8], "HSE06-D3(BJ)": [8.3, 10.1, 11.3], "ωB97M-V": [9.6, 11.1, 12.2], "spread": [3.8, 3.0, null]}}}, "fastest_reaction_by_r²SCAN+rVV10_at_250_C": {"equation": "Mo(CO)₆ → Mo(CO)₅* + CO", "sort": "loss of its CO to the gas", "lengths_at_its_top_Å": {"Mo–C, parting": 3.02, "Mo–O, forming": 2.88}, "top_eV": {"r²SCAN+rVV10": 0.37, "rev-vdW-DF2": 0.52, "optB88-vdW": 0.14, "HSE06-D3(BJ)": 0.25, "ωB97M-V": 0.22, "spread": "0.38 eV (103%)"}, "reaction_energy_with_the_by_product_in_the_gas_eV": {"r²SCAN+rVV10": 0.25, "rev-vdW-DF2": 0.41, "optB88-vdW": 0.06, "HSE06-D3(BJ)": 0.16, "ωB97M-V": 0.05, "spread": "0.36 eV (144%)"}, "desorption_barrier_of_the_by_product_eV": {"r²SCAN+rVV10": 0.11, "rev-vdW-DF2": 0.09, "optB88-vdW": 0.14, "HSE06-D3(BJ)": 0.12, "ωB97M-V": 0.11, "spread": "0.05 eV (45%)"}, "vibrations": "calculated", "log10_prefactor_per_second_at_250_C": 13.3}}}, "co_reactant_on_the_clean_surface": {"Cu(100)": {"cell": "1.01 nm², 64 atoms before the gas, 4×4 k-points and 510 eV", "whole_molecule": {"held_by": "no bond or hydrogen bond, going by distances", "shortest_distances_Å": {"its H to the face's Cu": 1.81}, "its_most_stretched_bond": "H–H, by 6%", "bader_charge_of_the_bound_molecule_e": -0.02, "binding_energy_eV": {"r²SCAN+rVV10": -0.08, "rev-vdW-DF2": 0.05, "optB88-vdW": 0.08, "spread": "0.16 eV"}, "vibrations": "calculated", "desorption": {"log10_rate_constant_per_second": {"r²SCAN+rVV10": ["at once", "at once", "at once"], "rev-vdW-DF2": ["at once", "at once", "at once"], "optB88-vdW": ["at once", "at once", "at once"]}}}, "fastest_reaction_by_r²SCAN+rVV10_at_250_C": {"equation": "H₂ → H* + H*", "doubts": ["Some of these results are doubtful; see the notes after them."], "sort": "scission of its H–H bond", "lengths_at_its_top_Å": {"H–H, parting": 1.08}, "bader_charge_of_the_gas's_atoms_at_its_end_e": -0.6, "barrier_eV": {"r²SCAN+rVV10": 0.32, "rev-vdW-DF2": 0.39, "optB88-vdW": 0.46, "spread": "0.14 eV (44%)"}, "top_eV": {"r²SCAN+rVV10": 0.23, "rev-vdW-DF2": 0.44, "optB88-vdW": 0.54, "spread": "0.31 eV (135%)"}, "reaction_energy_eV": {"r²SCAN+rVV10": -0.64, "rev-vdW-DF2": -0.31, "optB88-vdW": -0.18, "spread": "0.46 eV (72%)"}, "vibrations": "calculated", "log10_prefactor_per_second_at_250_C": 12.0, "notes_on_the_results": {"doubts": ["By r²SCAN+rVV10 at 250 °C its H could return within a second, so its rate holds only if that H is carried off."]}}, "log10_rate_of_the_fastest_reaction_per_site_per_second": {"r²SCAN+rVV10": [1.9, 2.3, 2.5], "rev-vdW-DF2": [-0.6, 0.2, 0.9], "optB88-vdW": [-1.8, -0.7, 0.1], "spread": [3.7, 3.0, 2.4]}}}, "co_reactant_on_what_the_precursor_leaves_at_250_C": {"SiO₂": {"the_fragment": "It's the product of Mo(CO)₆ → Mo(CO)₅* + CO. The fragment is taken as given. By r²SCAN+rVV10 at 250 °C and 10 Pa it forms at 10^-4.7 s⁻¹ for each site. An atom that is called the face's may be the fragment's.", "cell": "1.45 nm², 112 atoms before the gas, 1×1 k-points and 540 eV", "doubts": ["Some of these results are doubtful; see the notes after them."], "whole_molecule": {"held_by": "no bond or hydrogen bond, going by distances", "shortest_distances_Å": {"its H to the face's Si": 3.43}, "bader_charge_of_the_bound_molecule_e": 0.0, "binding_energy_eV": {"r²SCAN+rVV10": -0.07, "rev-vdW-DF2": -0.12, "optB88-vdW": -0.1, "HSE06-D3(BJ)": -0.1, "ωB97M-V": -0.05, "spread": "0.07 eV"}, "vibrations": "calculated", "desorption": {"log10_prefactor_per_second_at_250_C": 11.3, "log10_rate_constant_per_second": {"r²SCAN+rVV10": [11.5, 11.5, 11.5], "rev-vdW-DF2": [10.9, 11.0, 11.0], "optB88-vdW": [11.2, 11.2, 11.2], "HSE06-D3(BJ)": [11.1, 11.2, 11.2], "ωB97M-V": [11.7, 11.7, 11.6], "spread": [0.8, 0.7, 0.6]}}}, "fastest_reaction_by_r²SCAN+rVV10_at_250_C": {"equation": "Mo(CO)₅* + H₂ → Mo(CO)₅(H₂), which leaves the face", "sort": "displacement of the whole fragment from the face", "lengths_at_its_top_Å": {"Mo–O, parting": 3.05, "Mo–H, forming": 2.65}, "barrier_eV": {"r²SCAN+rVV10": 0.42, "rev-vdW-DF2": 0.44, "optB88-vdW": 0.45, "HSE06-D3(BJ)": 0.39, "ωB97M-V": 0.41, "spread": "0.06 eV (14%)"}, "top_eV": {"r²SCAN+rVV10": 0.35, "rev-vdW-DF2": 0.31, "optB88-vdW": 0.36, "HSE06-D3(BJ)": 0.29, "ωB97M-V": 0.36, "spread": "0.07 eV (20%)"}, "reaction_energy_with_the_by_product_in_the_gas_eV": {"r²SCAN+rVV10": 0.83, "rev-vdW-DF2": 0.69, "optB88-vdW": 1.06, "HSE06-D3(BJ)": 0.88, "ωB97M-V": 0.79, "spread": "0.37 eV (45%)"}, "desorption_barrier_of_the_by_product_eV": {"r²SCAN+rVV10": 0.82, "rev-vdW-DF2": 0.72, "optB88-vdW": 0.97, "HSE06-D3(BJ)": 0.97, "ωB97M-V": 0.81, "spread": "0.25 eV (30%)"}, "vibrations": "calculated", "log10_prefactor_per_second_at_250_C": 10.7}, "log10_rate_of_the_fastest_reaction_per_site_per_second": {"r²SCAN+rVV10": [0.0, 1.2, 1.9], "rev-vdW-DF2": [0.7, 1.6, 2.2], "optB88-vdW": [-2.5, -0.1, 1.4], "HSE06-D3(BJ)": [-0.3, 1.5, 2.3], "ωB97M-V": [0.1, 1.2, 1.9], "spread": [3.2, 1.7, 0.9]}, "other_reactions": [{"equation": "Mo(CO)₅* + H₂ → Mo(CO)₄(H₂)* + CO", "doubts": ["Some of these results are doubtful; see the notes after them."], "r²SCAN+rVV10": {"top_eV": 1.08, "reaction_energy_with_the_by_product_in_the_gas_eV": 0.98}, "notes_on_the_results": {"doubts": ["Its saddle is DFT's version of a proposed path's top, and wasn't joined to the reactants and the product, so a higher one may lie on the way."]}}], "notes_on_the_results": {"doubts": ["D3's coefficients for Mo switch near these structures, by a step of about 0.08 eV for each such atom, so HSE06-D3(BJ)'s values are less sure."]}}}, "comparison": {"about": "These are calculated steps on ideal slabs, and no forecast of whether or where a film grows, even where the methods agree. A rule that we built on such steps called 22 of 50 published cases of selective deposition rightly (44%), where always saying “no selectivity” gets 25. What follows comes from the same states as the rates above. The precursor's uptake is how often an empty site gains it for at least a second. Where the bound molecule stays that long, every collision is assumed to count, less any that a calculated saddle before that state turns back. Otherwise it's the collisions times the chance of its likeliest reaction that leaves its central atom there. It has a range where a product can fall back or carry that atom off, or where the whole molecule, if it ignored its neighbours, would fill most sites but leaves within a second, as the further step that uses that state up takes a second or no time. Where r²SCAN+rVV10 has a by-product leave within that second, its calculated exit is the further step, and gives no range.", "log10_of_the_precursor's_uptake_on_Cu(100)_over_that_on_SiO₂": {"r²SCAN+rVV10": [8.6, 7.0, 5.9], "rev-vdW-DF2": [6.2, 5.1, 4.3], "optB88-vdW": [3.6, 3.0, 2.2], "spread": [5.0, 4.0, 3.7]}, "at_250_C": "By r²SCAN+rVV10, on Cu(100) the precursor is taken up by reacting (Mo(CO)₆ → Mo(CO)₅* + CO*), at very roughly 10^2 s⁻¹. On Cu(100) the top is approximate, so the rate is rough. On Cu(100) part of that reaction's way has no calculated top, so the rate may be too high. On SiO₂ the precursor is taken up by reacting (Mo(CO)₆ → Mo(CO)₅* + CO), at about 10^-5 s⁻¹. Its calculated uptake is at least tenfold faster on Cu(100) by all 3 methods."}, "run_times": {"about": "Measured hours of all the calculations that this pair draws on, most of which other records share. A card is a GPU.", "programs": ["dft", "dft", "PET-MAD-S 1.6.0", "dft-python", "simple-dftd3 1.7"], "r²SCAN+rVV10": {"core_hours": 660.16}, "rev-vdW-DF2": {"core_hours": 39.3}, "optB88-vdW": {"core_hours": 39.03}, "HSE06-D3(BJ)": {"core_hours": 7.72, "card_hours": 0.04}, "ωB97M-V": {"core_hours": 40.62, "card_hours": 0.08}, "searches, and other runs": {"core_hours": 130.15, "card_hours": 0.1}}}